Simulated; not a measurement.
{"title": "an adsorbed MoF₃ taking F from the terrace, and leaving as MoF₄, on Mo(110) with 1 F on the cell's terrace", "sort": "a metal adatom's uptake of a ligand, and its desorption", "process": "chemical etching, by neutral molecules or atoms in a vacuum, with no ions, light or solvent", "equation": "*MoF₃ + *F → MoF₄(g)", "notation": "A star marks an atom or group that is bound to the metal, and (g) one molecule in the gas. The adatom is written with every ligand that touches it, whether or not that also touches the terrace.", "surface": "Mo(110), with one Mo adatom as *MoF₃, and 1 further F on the terrace in each cell (0.9 per nm²). A learned potential relaxed 240 arrangements, and DFT 3 of the lowest that have just those ligands on the adatom, a further F near it and a whole terrace. The lowest that kept those ligands and the terrace in DFT began the search for paths. But the energies count from a form that r²SCAN+rVV10 puts about 0.45 eV lower. It came from a later check, which compared the minima that DFT had already met with any new ones that a learned potential proposed and DFT relaxed, with the further F at any distance. Another may be lower still.", "series": [{"series": "A metal's adatom takes a ligand from the terrace and desorbs (the element that it takes: F; the atoms of that element that it already has: 3; its other ligands, which are O atoms: 0; the atoms of that element on the cell's terrace: 1)", "what_changes": "the metal and its face", "here": "Mo on Mo(110)"}, {"series": "A metal's adatom takes a ligand from the terrace and desorbs (the metal and its face: Mo on Mo(110); the atoms of that element that it already has: 3; its other ligands, which are O atoms: 0; the atoms of that element on the cell's terrace: 1)", "what_changes": "the element that it takes", "here": "F"}, {"series": "A metal's adatom takes a ligand from the terrace and desorbs (the metal and its face: Mo on Mo(110); the element that it takes: F; its other ligands, which are O atoms: 0; the atoms of that element on the cell's terrace: 1)", "what_changes": "the atoms of that element that it already has", "here": 3}, {"series": "A metal's adatom takes a ligand from the terrace and desorbs (the metal and its face: Mo on Mo(110); the element that it takes: F; the atoms of that element that it already has: 3; the atoms of that element on the cell's terrace: 1)", "what_changes": "its other ligands, which are O atoms", "here": 0}, {"series": "A metal's adatom takes a ligand from the terrace and desorbs (the metal and its face: Mo on Mo(110); the element that it takes: F; the atoms of that element that it already has: 3; its other ligands, which are O atoms: 0)", "what_changes": "the atoms of that element on the cell's terrace", "here": 1}], "method": {"slab": "The slab was cut from the bulk crystal, with 4 atomic layers. The lowest 2 are held at the bulk's places. For this record DFT relaxed all but the 32 held atoms of the slab's 69 (Mo₆₅F₄), in a periodic cell of 10.89 by 10.89 Å at 109° (1.12 nm²) that is 22.5 Å high.", "dft": "Plane-wave PAW DFT, with a cutoff of 570 eV (around which the plane waves fade out), a 3×3 mesh of k-points centred on Γ, Gaussian smearing of 0.2 eV and a dipole correction. Each gas is one molecule in a box, at the same cutoff. Structures were converged on r²SCAN+rVV10's own forces, to 0.03 eV/Å unless a doubt says otherwise, by our optimiser, in which a learned potential only chooses the next point. Each energy is then a single point with a search for lower electronic states, magnetic ones included. The values in rev-vdW-DF2 and RPBE are such single points on r²SCAN+rVV10's structures, and not those methods' own minima or saddles. RPBE has no dispersion term, so can put a state that dispersion binds, as it does a large adsorbed molecule, far too high.", "search": "Paths were searched with the potential PET-MAD (PET-MAD-S 1.6, learned from r²SCAN without spin), with D3(BJ) added. From 2 choices of reacting atoms it relaxed 96 poses with the bonds half made, tried to climb from 4 of them to saddles, and drove the bonds from 10 other starts, and found 8 paths, repeats included. The choices were of these sorts: with F pulled along the terrace; with F pulled off the terrace. 4 of the lowest paths were then tried in DFT. Each saddle has a negative curvature in DFT, and was followed down on both sides. A lower path, or another reaction altogether, may exist. Beside those counts, a second search from 24 new starts, with another learned potential, offered DFT two further paths. DFT's choice at that stage came from it. A further search with the first potential set a terrace's F down all around the group, and pulled it in from 8 places where it came to rest. That gave no path, or none that looked clearly better, for DFT to follow. The path from those searches leaves out a move of over 1 Å on the terrace. So a learned potential tried 360 hops, turns and uptakes, in search of a whole route, with any minima that the terrace's symmetry or an exchange of like atoms relates taken as one. DFT sized 3 routes, by a few steps of relaxation at new minima, and across the proposed modes of new saddles. DFT tried and failed to follow 1 route to a sound product. The record gives the best that DFT then followed, with each saddle converged and followed down on both sides. Not every saddle's vibrations were calculated, and at those without, only a few directions were tested for a second negative curvature.", "zero_point_terms": "They are harmonic, from the vibrations of 9 atoms at and around the reacting bonds, with all the others held.", "warnings": "The optimiser's points go through the program's interface for dynamics, which can warn of a trajectory's energy whenever the search jumps to an unrelated structure. A real change of electronic state at a given structure shows against its single point, and is then listed as a doubt."}, "known_errors": ["This sort of step hasn't been checked against measurements. In a related check of 14 measured bonds of H, O, Cl and I atoms to metals, r²SCAN+rVV10 overbound by a mean 12% (28% in the four with a halogen), where RPBE erred by 5%.", "In 25 such steps whose site and path were searched again, from other seeds and harder, the barrier moved by a mean 0.09 eV (16%). It fell by 0.1 to 0.2 eV in four, and rose by 0.1 to 0.5 eV in six. ", "Energies are electronic ones, extrapolated to no smearing, with no zero-point, thermal or entropy terms and no spin–orbit coupling. They hold for this slab and coverage, and the slab's size wasn't varied for this case.", "The adatom stands for one that a step edge, an ion or earlier etching has supplied, and the cost of making it isn't included. Real metals often etch through a thicker reacted layer, or as dimers and trimers, which weren't calculated."], "doubts": ["The leaving molecule has an open shell, for which semilocal DFT without spin–orbit coupling is less sure. That bears only on the energies to the gas.", "Some of these results are doubtful; see the notes after them."], "reacting_bonds": {"mechanism_searched": "The adatom binds one more F, which may also stay bound to the terrace. The path ends at the adsorbed MoF₄, if that has a minimum, and the desorption is then given only as an energy.", "bonds_to_form": ["Mo65–F69"], "bonds_free_to_break_or_stay": ["Mo52–F69", "Mo63–F69", "Mo64–F69"]}, "outcome": "Three saddles were found on the path. The step's largest rise is from the surface before the step to the products apart. At the path's end the new ligand is on 1 terrace atom.", "values": [{"quantity": "barrier", "definition": "The energy of saddle 3 less that of the surface before the step. It's the path's largest rise from a minimum to a later saddle.", "eV": {"rev-vdW-DF2": 0.7, "RPBE": 0.74}, "zero_point_term_to_add_eV": {"r²SCAN+rVV10": -0.02}}, {"quantity": "reverse barrier", "definition": "The energy of saddle 3 less that of the path's end. It's the largest such rise on the way back from the path's end, from a minimum that has the new bond, and before any clearly lower one that lacks it.", "eV": {"r²SCAN+rVV10": 0.64, "rev-vdW-DF2": 0.52, "RPBE": 0.44}, "agreement": "The slab's 2 methods with dispersion span 0.12 eV, or 19% of r²SCAN+rVV10's value.", "zero_point_term_to_add_eV": {"r²SCAN+rVV10": -0.02}}, {"quantity": "largest rise", "definition": "Each method's own largest rise from one state to a later one, between the reactants and the products, among the states that it calculated. In r²SCAN+rVV10 it's from the surface before the step to the products apart.", "eV": {"r²SCAN+rVV10": 4.66, "rev-vdW-DF2": 4.5, "RPBE": 3.04}, "agreement": "The slab's 2 methods with dispersion span 0.16 eV, or 3% of r²SCAN+rVV10's value.", "zero_point_term_to_add_eV": {"r²SCAN+rVV10": -0.05}}, {"quantity": "reaction energy", "definition": "The energy of the products apart less that of the surface before the step. It's negative where the step releases energy. The surface after was relaxed from an earlier path's end, and may not be in its lowest form.", "eV": {"r²SCAN+rVV10": 4.66, "rev-vdW-DF2": 4.5, "RPBE": 3.04}, "agreement": "The slab's 2 methods with dispersion agree on the sign, and span 0.16 eV, or 3% of r²SCAN+rVV10's value. RPBE, without dispersion, has the same sign as r²SCAN+rVV10.", "zero_point_term_to_add_eV": {"r²SCAN+rVV10": -0.05}}, {"quantity": "reaction energy before anything leaves", "definition": "The energy of the path's end less that of the surface before the step. The path's end may not be the adsorbed product's lowest form.", "eV": {"r²SCAN+rVV10": 0.13, "rev-vdW-DF2": 0.17, "RPBE": 0.3}, "agreement": "The slab's 2 methods with dispersion agree on the sign, and span 0.04 eV, or 31% of r²SCAN+rVV10's value. RPBE, without dispersion, has the same sign as r²SCAN+rVV10.", "zero_point_term_to_add_eV": {"r²SCAN+rVV10": 0.0}}, {"quantity": "desorption energy of what leaves", "definition": "The energy of the products apart less that of the path's end. It includes the surface's relaxation afterwards, and no barrier to it was searched for. The path's end may not be the adsorbed product's lowest form.", "eV": {"r²SCAN+rVV10": 4.53, "rev-vdW-DF2": 4.32, "RPBE": 2.74}, "agreement": "The slab's 2 methods with dispersion agree on the sign, and span 0.21 eV, or 5% of r²SCAN+rVV10's value. RPBE, without dispersion, has the same sign as r²SCAN+rVV10.", "zero_point_term_to_add_eV": {"r²SCAN+rVV10": -0.05}}], "rate_constants": {"about": "log₁₀ of rates in s⁻¹ over one saddle at one site, by harmonic transition-state theory. Each takes its method's energies, and r²SCAN+rVV10's quantum vibrations of the atoms that the zero-point terms cover, with those under 50 cm⁻¹ raised to that. The spread is that of the methods with dispersion. It isn't the whole error, since tunnelling, other paths, anharmonic motion and the other atoms' entropy are left out. None is given where a barrier is too low for the theory, or from a molecule that the method binds by under 3kT. They haven't been checked against measurements, and aren't rates of growth or etching.", "tables": [{"of": "From the surface before the step over saddle 3. The products lie above this saddle, so the whole step can be far slower.", "rates": [{"celsius": 25, "log10_per_second": {"r²SCAN+rVV10": 0.0, "rev-vdW-DF2": 1.2, "RPBE": 0.4}, "spread_in_decades": 1.2}, {"celsius": 250, "log10_per_second": {"r²SCAN+rVV10": 5.6, "rev-vdW-DF2": 6.2, "RPBE": 5.8}, "spread_in_decades": 0.6}, {"celsius": 600, "log10_per_second": {"r²SCAN+rVV10": 8.5, "rev-vdW-DF2": 8.9, "RPBE": 8.7}, "spread_in_decades": 0.4}]}, {"of": "Backwards from the path's end over saddle 3.", "rates": [{"celsius": 25, "log10_per_second": {"r²SCAN+rVV10": 2.3, "rev-vdW-DF2": 4.2, "RPBE": 5.7}, "spread_in_decades": 1.9}, {"celsius": 250, "log10_per_second": {"r²SCAN+rVV10": 7.0, "rev-vdW-DF2": 8.0, "RPBE": 8.9}, "spread_in_decades": 1.0}, {"celsius": 600, "log10_per_second": {"r²SCAN+rVV10": 9.4, "rev-vdW-DF2": 10.1, "RPBE": 10.6}, "spread_in_decades": 0.7}]}]}, "notes": ["Where two minima follow each other on the path, the saddle between them wasn't located. They can differ in conformation or in bonding.", "A separate search found no form of the adsorbed product that lies more than 0.05 eV below the path's end in r²SCAN+rVV10.", "In rev-vdW-DF2 the atoms' moments differ much from r²SCAN+rVV10's in the path's end."], "states": {"about": "All of these are r²SCAN+rVV10's, unless a key names another method. An atom's number is its place in the cell, and a bonded neighbour is any atom within about 1.3 times the sum of the covalent radii, which at a saddle can be a mere contact. Energies count from the surface before the step, with any arriving gas far away. An imaginary wavenumber is from DFT's curvature along a direction that the optimiser's model gave, so its size is a lower limit. Atoms' moments are Hirshfeld's. Where a molecule has no bound empty level, its LUMO is a state of its box. A d band's centre is taken from 10 eV below the Fermi level to 5 eV above. The dipole is the whole cell's, and is positive where its positive end is on top.", "in_order": [{"state": "the surface before the step", "is": "a minimum", "energy_eV": 0.0, "lengths_Å": {"Mo65–F69": 5.18, "Mo52–F69": 5.62, "Mo63–F69": 4.29, "Mo64–F69": 3.78}, "bonded_neighbours_Å": {"Mo52": "11 Mo at 2.56 to 3.24", "Mo63": "10 Mo at 2.64 to 3.14", "Mo64": "10 Mo at 2.63 to 3.15", "Mo65": "F66 1.90, F68 2.03, F67 2.05, Mo53 2.55, Mo52 2.56, Mo56 2.81, Mo49 2.89", "F69": "Mo59 2.14, Mo55 2.27, Mo60 2.27"}, "bader_charges_e": {"Mo52": -0.04, "Mo63": -0.04, "Mo64": -0.04, "Mo65": 1.17, "F69": -0.74}, "work_function_eV": 5.57, "d_band_centres_from_the_fermi_level_eV": {"Mo52": -0.32, "Mo63": -0.33, "Mo64": -0.34, "Mo65": -0.05}, "dipole_e_Å": -0.46}, {"state": "the path's start", "is": "a minimum", "energy_eV": 0.0, "lengths_Å": {"Mo65–F69": 5.18, "Mo52–F69": 5.62, "Mo63–F69": 4.29, "Mo64–F69": 3.78}}, {"state": "intermediate 1", "is": "a minimum", "energy_eV": 0.07, "lengths_Å": {"Mo65–F69": 5.6, "Mo52–F69": 4.56, "Mo63–F69": 3.43, "Mo64–F69": 2.29}, "other_bonds_since_the_reactants": "Mo55–F69 parted"}, {"state": "saddle 1", "is": "a saddle", "energy_eV": 0.39, "lengths_Å": {"Mo65–F69": 5.26, "Mo52–F69": 4.1, "Mo63–F69": 2.73, "Mo64–F69": 2.18}, "angles_deg": {"Mo52–F69–Mo65": 28, "Mo63–F69–Mo65": 72, "Mo64–F69–Mo65": 53}, "imaginary_wavenumber_per_cm": 169, "bonded_neighbours_Å": {"Mo52": "11 Mo at 2.55 to 3.24", "Mo63": "10 Mo at 2.64 to 3.14", "Mo64": "F69 2.18, 10 Mo at 2.67 to 3.23", "Mo65": "F66 1.90, F68 2.03, F67 2.03, Mo53 2.54, Mo52 2.55, Mo56 2.87, Mo49 2.88", "F69": "Mo59 2.17, Mo64 2.18"}, "bader_charges_e": {"Mo52": -0.03, "Mo63": 0.03, "Mo64": 0.17, "Mo65": 1.17, "F69": -0.75}, "work_function_eV": 5.55, "dipole_e_Å": -0.45, "other_bonds_since_the_reactants": "Mo55–F69 and Mo60–F69 parted"}, {"state": "intermediate 2", "is": "a minimum", "energy_eV": 0.09, "lengths_Å": {"Mo65–F69": 5.0, "Mo52–F69": 3.77, "Mo63–F69": 2.13, "Mo64–F69": 2.3}, "other_bonds_since_the_reactants": "Mo55–F69 and Mo60–F69 parted"}, {"state": "saddle 2", "is": "a saddle", "energy_eV": 0.27, "lengths_Å": {"Mo65–F69": 3.79, "Mo52–F69": 2.65, "Mo63–F69": 2.17, "Mo64–F69": 2.11}, "angles_deg": {"Mo52–F69–Mo65": 44, "Mo63–F69–Mo65": 121, "Mo64–F69–Mo65": 95}, "imaginary_wavenumber_per_cm": 83, "bonded_neighbours_Å": {"Mo52": "11 Mo at 2.62 to 3.22", "Mo63": "F69 2.17, 10 Mo at 2.65 to 3.14", "Mo64": "F69 2.11, 10 Mo at 2.63 to 3.18", "Mo65": "F66 1.89, F68 2.03, F67 2.03, Mo53 2.46, Mo52 2.62, Mo56 2.86, Mo49 2.91", "F69": "Mo64 2.11, Mo63 2.17"}, "bader_charges_e": {"Mo52": 0.05, "Mo63": 0.2, "Mo64": 0.23, "Mo65": 1.2, "F69": -0.74}, "work_function_eV": 5.57, "dipole_e_Å": -0.46, "other_bonds_since_the_reactants": "Mo55–F69, Mo59–F69 and Mo60–F69 parted"}, {"state": "intermediate 3", "is": "a minimum", "energy_eV": 0.26, "lengths_Å": {"Mo65–F69": 3.58, "Mo52–F69": 2.36, "Mo63–F69": 2.22, "Mo64–F69": 2.12}, "other_bonds_since_the_reactants": "Mo55–F69, Mo59–F69 and Mo60–F69 parted"}, {"state": "saddle 3", "is": "a saddle", "lengths_Å": {"Mo65–F69": 2.56, "Mo52–F69": 2.13, "Mo63–F69": 3.25, "Mo64–F69": 2.23}, "angles_deg": {"Mo52–F69–Mo65": 70, "Mo63–F69–Mo65": 131, "Mo64–F69–Mo65": 130}, "imaginary_wavenumber_per_cm": 157, "bonded_neighbours_Å": {"Mo52": "F69 2.13, 11 Mo at 2.61 to 3.24", "Mo63": "10 Mo at 2.57 to 3.12", "Mo64": "F69 2.23, 10 Mo at 2.68 to 3.17", "Mo65": "F66 1.88, F68 2.00, F67 2.08, Mo53 2.47, Mo52 2.71, Mo56 2.93, Mo49 2.94", "F69": "Mo52 2.13, Mo64 2.23"}, "bader_charges_e": {"Mo52": 0.19, "Mo63": -0.03, "Mo64": 0.18, "Mo65": 1.26, "F69": -0.74}, "moments_muB": {"cell": 0.4, "Mo52": -0.07, "Mo63": 0.0, "Mo64": 0.01, "Mo65": 0.48, "F69": 0.0}, "work_function_eV": 5.16, "dipole_e_Å": -0.2, "other_bonds_since_the_reactants": "Mo55–F69, Mo59–F69 and Mo60–F69 parted"}, {"state": "the path's end", "is": "a minimum", "energy_eV": 0.13, "lengths_Å": {"Mo65–F69": 2.0, "Mo52–F69": 2.18, "Mo63–F69": 3.56, "Mo64–F69": 3.39}, "bonded_neighbours_Å": {"Mo52": "F69 2.18, 11 Mo at 2.58 to 3.37", "Mo63": "10 Mo at 2.59 to 3.09", "Mo64": "10 Mo at 2.62 to 3.18", "Mo65": "F69 2.00, F68 2.00, F67 2.00, F66 2.00, Mo52 2.58, Mo53 2.58, Mo56 2.90, Mo49 2.90", "F69": "Mo65 2.00, Mo52 2.18"}, "bader_charges_e": {"Mo52": 0.26, "Mo63": -0.03, "Mo64": -0.04, "Mo65": 1.35, "F69": -0.71}, "moments_muB": {"cell": 0.79, "Mo52": -0.04, "Mo63": -0.01, "Mo64": 0.01, "Mo65": 0.68, "F69": 0.03}, "work_function_eV": 4.71, "dipole_e_Å": 0.08, "other_bonds_since_the_reactants": "Mo53–F66 formed, and Mo55–F69, Mo59–F69 and Mo60–F69 parted"}, {"state": "the surface after the step", "is": "a minimum", "bonded_neighbours_Å": {"Mo52": "10 Mo at 2.65 to 3.14", "Mo63": "10 Mo at 2.65 to 3.14", "Mo64": "10 Mo at 2.65 to 3.14"}, "bader_charges_e": {"Mo52": -0.07, "Mo63": -0.07, "Mo64": -0.07}, "work_function_eV": 4.74, "dipole_e_Å": 0.08}, {"state": "the leaving gas", "is": "a molecule of MoF₄", "lengths_Å": {"Mo65–F69": 1.86}, "bonded_neighbours_Å": {"Mo65": "F68 1.86, F69 1.86, F67 1.86, F66 1.86", "F69": "Mo65 1.86"}, "bader_charges_e": {"Mo65": 2.44, "F69": -0.61}, "moments_muB": {"molecule": 2.0, "Mo65": 1.59}, "homo_lumo_gap_eV": {"r²SCAN+rVV10": 2.6}}]}, "structures": {"about": "Positions in Å of the reacting groups and the atoms that hold them, with the vacuum along +z. The minima and saddles are r²SCAN+rVV10's. The slab is periodic in its plane, so two bonded atoms may be printed a cell apart.", "the path's start": "Mo49 3.63 5.13 12.74; Mo52 4.50 2.53 12.59; Mo53 6.38 5.18 12.59; Mo55 8.12 0.03 12.62; Mo56 7.17 2.63 12.71; Mo59 0.06 -0.04 12.61; Mo60 9.94 2.60 12.62; Mo63 2.70 0.01 12.57; Mo64 1.80 2.57 12.58; Mo65 5.46 3.85 14.57; F66 5.48 3.86 16.46; F67 7.11 2.67 14.80; F68 3.80 5.01 14.82; F69 -1.23 0.87 14.06", "saddle 1": "Mo49 3.63 5.13 12.71; Mo52 4.50 2.54 12.59; Mo53 6.38 5.18 12.59; Mo55 8.18 -0.01 12.57; Mo56 7.26 2.56 12.74; Mo59 -0.04 -0.05 12.63; Mo60 9.92 2.61 12.60; Mo63 2.78 -0.04 12.58; Mo64 1.81 2.60 12.62; Mo65 5.45 3.86 14.55; F66 5.47 3.90 16.45; F67 7.09 2.68 14.81; F68 3.79 5.00 14.80; F69 0.91 1.26 14.08", "saddle 2": "Mo49 3.63 5.14 12.73; Mo52 4.56 2.55 12.59; Mo53 6.39 5.20 12.60; Mo55 8.16 0.01 12.58; Mo56 7.25 2.56 12.72; Mo59 -0.03 -0.01 12.56; Mo60 10.00 2.56 12.57; Mo63 2.77 -0.03 12.62; Mo64 1.74 2.58 12.62; Mo65 5.56 3.96 14.56; F66 5.76 4.25 16.42; F67 7.17 2.73 14.81; F68 3.83 4.98 14.81; F69 2.70 1.50 14.16", "saddle 3": "Mo49 3.61 5.22 12.68; Mo52 4.54 2.45 12.58; Mo53 6.35 5.14 12.61; Mo55 8.16 0.01 12.58; Mo56 7.22 2.55 12.76; Mo59 -0.01 0.02 12.59; Mo60 10.00 2.57 12.58; Mo63 2.70 -0.05 12.54; Mo64 1.81 2.61 12.68; Mo65 5.46 3.99 14.61; F66 6.48 4.88 15.91; F67 7.02 2.65 14.84; F68 3.79 5.07 14.82; F69 3.32 2.60 14.33", "the path's end": "Mo49 3.65 5.12 12.71; Mo52 4.47 2.47 12.64; Mo53 6.42 5.23 12.64; Mo55 8.16 0.01 12.58; Mo56 7.25 2.58 12.71; Mo59 -0.02 0.01 12.59; Mo60 9.97 2.57 12.58; Mo63 2.71 -0.02 12.55; Mo64 1.77 2.56 12.57; Mo65 5.45 3.85 14.59; F66 6.60 5.47 14.80; F67 7.06 2.71 14.88; F68 3.83 4.99 14.88; F69 4.30 2.23 14.80"}, "notes_on_the_results": {"doubts": ["The single point of saddle 3 has a force of 0.26 eV/Å, where the run that made its structure had 0.01. That run had no spin, and the single point has moments.", "The single point of the path's end has a force of 0.21 eV/Å, where the run that made its structure had 0.01. That run had no spin, and the single point has moments."]}, "run_times": ["search for an adatom's site with the learned potential PET-MAD and D3(BJ), 2 runs (69 atoms): 582 to 604 s each on 16 vCPUs (AMD EPYC).", "r²SCAN+rVV10 relaxation, with the learned potential PET-MAD choosing the steps, 13 runs (64 to 69 atoms): 199 to 980 s each on 16 vCPUs (AMD EPYC, AMD EPYC 9755, Intel Xeon).", "r²SCAN+rVV10 single point, with a search for lower electronic states, 22 runs (64 to 69 atoms): 446 to 2,412 s each on 16 vCPUs (AMD EPYC, AMD EPYC 9755, Intel Xeon, Intel Xeon 6975P-C).", "r²SCAN+rVV10 relaxations of a molecule in the DFT code, from several shapes and spins (5 atoms): 824 s on 8 vCPUs (AMD EPYC).", "search for the step's paths with the learned potential PET-MAD and D3(BJ) (69 atoms): 2,178 s on 16 vCPUs (AMD EPYC).", "starts for a second search with the learned potential PET-MAD and D3(BJ) (69 atoms): 294 s on 8 vCPUs (AMD EPYC).", "searches for saddles and their ends with a learned potential, and not DFT, 8 runs (69 atoms): 22 to 141 s each on one shared H100.", "single points on a second search's paths with the learned potential PET-MAD and D3(BJ) (69 atoms): 94 s on 4 vCPUs (AMD EPYC).", "r²SCAN+rVV10 search for saddles and their ends in the DFT code, with the learned potential PET-MAD choosing the steps, 3 runs (69 atoms): 4,304 to 19,050 s each on 16 vCPUs (AMD EPYC, AMD EPYC 9755).", "r²SCAN+rVV10 relaxation of a molecule in the DFT code, with the learned potential PET-MAD choosing the steps, 4 runs (5 atoms): 131 to 437 s each on 8 vCPUs (AMD EPYC).", "r²SCAN+rVV10 single point of a molecule in the DFT code, with a search for lower electronic states, 2 runs (5 atoms): 50 to 115 s each on 8 vCPUs (AMD EPYC, Intel Xeon).", "rev-vdW-DF2 single point of a molecule in the DFT code, with a search for lower electronic states (5 atoms): 23 s on 8 vCPUs (AMD EPYC).", "RPBE single point of a molecule in the DFT code, with a search for lower electronic states (5 atoms): 13 s on 8 vCPUs (AMD EPYC).", "rev-vdW-DF2 single point, with a search for lower electronic states, 2 runs (69 atoms): 374 to 560 s each on 16 vCPUs (AMD EPYC, AMD EPYC 9755).", "RPBE single point, with a search for lower electronic states, 2 runs (69 atoms): 374 to 583 s each on 16 vCPUs (AMD EPYC, AMD EPYC 9755).", "rev-vdW-DF2 single points on 3 structures in the DFT code, with a search for lower electronic states (69 atoms): 1,578 s on 16 vCPUs (Intel Xeon).", "RPBE single points on 3 structures in the DFT code, with a search for lower electronic states (69 atoms): 1,244 s on 16 vCPUs (Intel Xeon).", "r²SCAN+rVV10 force constants by finite differences in the DFT code, 6 runs (64 to 69 atoms): 875 to 4,450 s each on 16 vCPUs (AMD EPYC, AMD EPYC 9755, Intel Xeon).", "r²SCAN+rVV10 force constants by finite differences in the DFT code (5 atoms): 216 s on 8 vCPUs (AMD EPYC).", "search for paths from an adatom's other sides with the learned potential PET-MAD and D3(BJ) (69 atoms): 1,592 s on 16 vCPUs (AMD EPYC).", "relaxations with a learned potential, and not DFT (69 atoms): 1 s on one shared H100.", "r²SCAN+rVV10 rough relaxation of a proposed saddle across its mode in the DFT code, with the learned potential PET-MAD choosing the steps, 12 runs (69 atoms): 179 to 334 s each on 16 vCPUs (AMD EPYC 9755, Intel Xeon 6975P-C).", "r²SCAN+rVV10 rough relaxation of a proposed minimum in the DFT code, with the learned potential PET-MAD choosing the steps, 10 runs (69 atoms): 171 to 569 s each on 16 vCPUs (AMD EPYC 9755, Intel Xeon 6975P-C).", "rev-vdW-DF2 single points on 4 structures in the DFT code, with a search for lower electronic states (69 atoms): 2,635 s on 16 vCPUs (AMD EPYC 9755).", "RPBE single points on 4 structures in the DFT code, with a search for lower electronic states (69 atoms): 4,514 s on 16 vCPUs (AMD EPYC 9755)."]}